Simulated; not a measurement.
{"formula": "ZrRe2", "space_group": "P6_3/mmc", "property": "electric field gradients and quadrupole couplings", "method": {"name": "r²SCAN", "program": "dft", "known_error": "In our tests on 74 crystals, 83 quadrupole couplings of various elements lay typically 10% from the measured ones, and within 25% four times in five, though small ones can be far off."}, "notes": ["The gradients are for atoms at rest. Vzz is the tensor's principal value of largest size. A coupling is the size of eQVzz/h, for the isotope's tabulated quadrupole moment Q (Stone, IAEA, INDC(NDS)-0833, 2021). A site's number counts its element's sites in the structure's order. The gradients are calculated with harder PAW data than usual, which can change the gradients at elements other than Re by about a tenth.", "Spin–orbit coupling is left out, which can move the gradients at and beside Re. In our tests it moved some heavy elements' by next to nothing, and Bi's in Bi₂Se₃ by over half."], "caution": "Some of these results are doubtful; see the notes after them.", "values": {"sites": {"Zr": {"Vzz_1e21_V_per_m2": -0.81, "asymmetry": 0.0, "isotope": "91Zr", "quadrupole_coupling_size_MHz": 3.44, "highest_NQR_line_MHz": 1.03}, "Re1": {"Vzz_1e21_V_per_m2": -29.9, "asymmetry": 0.0, "Vzz_axis": "along c", "isotope": "187Re", "quadrupole_coupling_size_MHz": 1400, "highest_NQR_line_MHz": 420}, "Re2": {"Vzz_1e21_V_per_m2": -16.8, "asymmetry": 0.63, "Vzz_axis": "at right angles to c", "isotope": "187Re", "quadrupole_coupling_size_MHz": 788, "highest_NQR_line_MHz": 222}}}, "structure": {"cell": {"a": 5.274, "c": 8.651}, "sites": [["Zr", "4f", "1/3", "2/3", 0.0621], ["Re", "2a", 0, 0, 0], ["Re", "6h", 0.8286, 0.6572, 0.25]], "relaxed_in": "r²SCAN", "starting_structure": "a calculated one from the Materials Project"}, "ground_state": {"method": "r²SCAN", "program": "dft", "energy_above_hull_meV_per_atom": 0, "magnetic_order": "none"}, "notes_on_the_results": {"notes": ["By Löwdin's projections, Re1's d orbitals hold 6.00 electrons, and dxy + dx²−y² − (dxz + dyz)/2 − dz² is −0.01, with z along the axis of Vzz; Re2's d orbitals hold 5.97 electrons, and dxy + dx²−y² − (dxz + dyz)/2 − dz² is +0.07, with z along the axis of Vzz. These counts move charge from anions to cations, so they compare only between sites with like neighbours, and to about 0.03 electron. A positive imbalance makes Vzz more positive, but uneven p orbitals, which aren't counted, often outweigh it.", "At Zr, a coarser mesh of k-points may change the gradient by up to a quarter, or by 0.04 × 10²¹ V/m² where it is small."]}, "run_times": {"this_property": ["r²SCAN single point with electric field gradients (12 atoms, 1,152 k-points, 800 eV cutoff): 34 s on 16 vCPUs (AMD EPYC).", "r²SCAN single point with electric field gradients (12 atoms, 600 k-points, 800 eV cutoff): 69 s on 4 vCPUs (AMD EPYC).", "r²SCAN single point (12 atoms, 600 k-points): 26 s on 4 vCPUs (AMD EPYC).", "Together these used 15 vCPU-minutes."]}}